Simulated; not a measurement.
{"material": "amorphous Ga₁₂Se₅₃S₃₅", "nominal_atomic_percent": {"Ga": 12.0, "S": 35.0, "Se": 53.0}, "how_its_cells_were_made": "A learned potential (a NEP) cooled 6 melts of about 100 atoms (starting temperature 1200 K) at 0.7 K/ps, under 0.3 GPa, and another, PET-MAD, annealed them. VASP, in r²SCAN+rVV10 without spin, then relaxed each glass's atoms and volume at 0 K. The melts were cooled under a load, which was chosen to bring six trial glasses near their measured densities. So fast a quench leaves more disorder than a real glass has, and the composition may really crystallise or unmix.", "cells": 6, "density": {"method": "The volume that VASP's r²SCAN+rVV10 gave after the learned potential's quench.", "known_error": "It was about 4% under the measured density in 32 chalcogenide glasses and films.", "g_per_cm3": 3.67}, "thermal_conductivity": {"method": "Calculated by the harmonic theory of Allen and Feldman, in r²SCAN+rVV10 without spin, by our plane-wave PAW DFT code. That relaxed each cell's atoms again at its volume, to 0.003 eV/Å, and found its force constants by perturbation theory, at 420 eV and Γ. They were interpolated to 4×4×4 wavevectors. The long-ranged forces of the Born charges are left out in every cell, where the filled and empty levels at that k-point, which may be a defect's, lie within 0.5 eV, and the levels there are smeared by 0.05 eV. A mode's diffusivity sums its couplings to the others by the heat flux, and we gave that sum's delta function a Gaussian's standard deviation of 0.43 to 0.45 meV, which is four spacings of the lower half of the modes. The modes have Bose–Einstein statistics, and the structure is frozen at every temperature. Anharmonicity, the long free paths of sound waves, any electrons' heat and a film's interfaces are left out.", "known_error": "It usually reads low, and it failed its check on changes. For about 35 chalcogenide glasses and films at room temperature, it gave a median of about 0.75 of the measured value, and 0.6 to 1.15 for eight in ten. Most bulk selenides read about 0.7, as did Ge₂Sb₂Te₅, the best-measured film, while one laboratory's films and two Te-rich glasses mostly read high. It followed the changes among bulk Ge–Ga–Se glasses, but among like tellurides it did worse than assuming none. Other temperatures are unchecked, and many such glasses soften or crystallise below 600 K.", "numerical_tests": "In tests on about ten chalcogenide cells, another k-point moved the value at 300 K by up to 4%, and the recommended 500 eV by about 1% at most. Leaving out the Born charges' forces lowered it by 2 to 6%. VASP's force constants, with our own sum, gave 7% more in one cell. Twice the atoms moved GeSe₂'s by −1 ± 3%.", "at_300_k_w_per_m_k": 0.148, "its_standard_error_over_the_cells": 0.004, "by_cell_at_300_k_w_per_m_k": {"1": 0.149, "2": 0.136, "3": 0.161, "4": 0.156, "5": 0.142, "6": 0.142}, "thermal_diffusivity_at_300_k_mm2_per_s": 0.107, "by_temperature_w_per_m_k": {"100 K": 0.135, "150 K": 0.142, "200 K": 0.145, "250 K": 0.147, "300 K": 0.148, "400 K": 0.149, "500 K": 0.149, "600 K": 0.149}}, "minimum_thermal_conductivity": {"method": "Cahill and Pohl's formula, for comparison, with the speeds of sound from Voigt's averages of VASP's r²SCAN+rVV10 elastic constants. For those a learned potential proposed how the ions follow a strain.", "known_error": "It reads high. For about 35 chalcogenides, the value at 300 K was a median 1.3 times the measured one, and 1.1 to 2.1 for eight in ten. Such cells' Young's moduli average about 14% under the measured ones, so the speeds are probably a little low.", "longitudinal_and_transverse_speeds_km_per_s": [2.43, 1.3], "at_300_k_w_per_m_k": 0.3, "at_high_temperature_w_per_m_k": 0.31}, "thermodynamics": {"method": "Our harmonic sums over the same r²SCAN+rVV10 modes of our DFT code, at constant volume.", "known_error": "They weren't checked against measurements. They leave out anharmonicity, expansion, the glass transition and the configurational entropy.", "heat_capacity_j_per_g_k": {"100 K": 0.257, "150 K": 0.313, "200 K": 0.345, "250 K": 0.364, "300 K": 0.375, "400 K": 0.388, "500 K": 0.394, "600 K": 0.398}, "vibrational_entropy_at_300_k_j_per_k_and_mole_of_atoms": 38.5, "zero_point_energy_mev_per_atom": 32.0}, "vibrations": {"method": "Our sums over the same harmonic r²SCAN+rVV10 modes and Allen–Feldman diffusivities of our DFT code, with the cells pooled. A participation ratio is 1 where all atoms share a mode's energy equally.", "known_error": "They weren't checked against measurements. In four cells of various glasses, VASP's wavenumbers agreed within about 5 cm⁻¹ (root mean square). So small a cell describes the lowest band poorly, and overstates a localised mode's participation ratio.", "columns": ["per cent of the modes", "their mean diffusivity in mm²/s", "per cent of the conductivity at 300 K", "their mean participation ratio at Γ"], "by_wavenumber_per_cm": {"0 to 50": [15.5, 0.295, 46.0, 0.38], "50 to 100": [22.9, 0.156, 35.7, 0.4], "100 to 150": [15.6, 0.083, 12.6, 0.31], "150 to 200": [8.1, 0.026, 2.0, 0.12], "200 to 250": [10.4, 0.016, 1.5, 0.1], "250 to 300": [8.0, 0.011, 0.8, 0.08], "300 to 350": [8.4, 0.014, 1.0, 0.06], "350 to 400": [7.5, 0.008, 0.4, 0.05], "400 to 450": [2.2, 0.001, 0.0, 0.02], "450 to 500": [0.9, 0.0, 0.0, 0.03], "500 to 550": [0.4, 0.0, 0.0, 0.02], "550 to 600": [0.1, 0.0, 0.0, 0.02]}}, "run_times": ["r²SCAN+rVV10 relaxation, perturbation theory and Allen–Feldman sums in our DFT code, 6 runs (100 atoms): 2,422 to 2,773 s each on 16 vCPUs (AMD EPYC)."]}